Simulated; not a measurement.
{"formula": "C16H6O8Pb2", "space_group": "C2/m", "property": "Seebeck coefficient against doping and temperature", "of": {"carriers": "holes"}, "method": {"name": "Boltzmann equation at a constant relaxation time, on r²SCAN's bands with spin–orbit coupling and without rVV10", "program": "The DFT code and BoltzTraP2 26.3.1", "known_error": "In our only tests with gaps over 1 eV in r²SCAN, on three oxides and TiCoSb, whose gaps reach 2.2 eV, it fell short of all 14 measured coefficients, typically by a third. Our checks add no k-points between the lines that a note describes, so a value can occasionally be off by several times what they show, above all where many bands cross near an edge, as in a supercell."}, "notes": ["Each mass is that of one parabolic band with as many holes and the same conductivity or Seebeck coefficient.", "While one sign of carrier conducts, the coefficient depends on how the relaxation time changes with energy, and not on its length. The second set of values has scattering in proportion to the density of states, which in doped crystals missed measurements by more, nearly always falling short, and sometimes had the wrong sign.", "The highest power factor is sought among the dopings of 10¹⁷ to 10²¹ per cm³ that give the coefficient the carriers' own sign, and leave the Fermi level within 0.5 eV of the gap.", "Doping only moves the Fermi level in the static crystal's bands, which is crude at 10²¹ per cm³. Phonon drag and polarons are left out, and whether the crystal can be so doped or so heated isn't calculated.", "The remaining notes are on the crystal's structure and ground state.", "The gap in r²SCAN+rVV10 is typically 20 to 30% too narrow, by our tests."], "caution": "Some of these results are doubtful; see the notes after them.", "values": {"net_doping_per_cm3": [1e+18, 1e+19, 1e+20, 1e+21], "seebeck_coefficient_microvolt_per_K": {"300 K": [608, 410, 212, 34], "600 K": [660, 462, 263, 68], "900 K": [688, 490, 291, 91]}, "seebeck_coefficient_with_scattering_by_density_of_states_microvolt_per_K": {"300 K": [600, 401, 202, 26], "600 K": [650, 452, 253, 65], "900 K": [681, 482, 284, 88]}, "seebeck_coefficient_by_axis_microvolt_per_K": {"best conducting": {"300 K": [606, 408, 210, 30], "600 K": [656, 458, 259, 62], "900 K": [683, 484, 285, 83]}, "second": {"300 K": [625, 427, 230, 57], "600 K": [689, 490, 292, 99], "900 K": [722, 523, 325, 128]}, "third": {"300 K": [571, 372, 172, 36], "600 K": [638, 440, 244, 101], "900 K": [726, 528, 336, 210]}}, "conductivity_over_relaxation_time_1e18_per_ohm_m_s": {"300 K": [0.019, 0.19, 1.9, 13], "600 K": [0.016, 0.16, 1.5, 11], "900 K": [0.013, 0.13, 1.3, 10]}, "conductivity_over_relaxation_time_by_axis_1e18_per_ohm_m_s": {"best conducting": {"300 K": [0.052, 0.52, 5.0, 33], "600 K": [0.042, 0.42, 4.0, 29], "900 K": [0.034, 0.34, 3.3, 25]}, "second": {"300 K": [0.006, 0.06, 0.6, 5.9], "600 K": [0.0059, 0.059, 0.59, 5.6], "900 K": [0.0057, 0.057, 0.57, 5.4]}, "third": {"300 K": [5.1e-05, 0.00051, 0.0045, 0.018], "600 K": [3.2e-05, 0.00032, 0.003, 0.019], "900 K": [2.7e-05, 0.00027, 0.0026, 0.023]}}, "fermi_level_below_the_valence_band_top_eV": {"300 K": [-0.13, -0.07, -0.01, 0.13], "600 K": [-0.31, -0.19, -0.06, 0.12], "900 K": [-0.5, -0.32, -0.13, 0.1]}, "conductivity_mass_in_electron_masses": {"300 K": [1.5, 1.5, 1.5, 2.1], "600 K": [1.8, 1.8, 1.8, 2.5], "900 K": [2.1, 2.1, 2.2, 2.8]}, "seebeck_mass_in_electron_masses": {"300 K": [2.4, 2.4, 2.3, 1.1], "600 K": [1.8, 1.8, 1.8, 1.2], "900 K": [1.5, 1.5, 1.5, 1.1]}, "highest_power_factor_over_relaxation_time_1e10_W_per_m_K2_s": {"300 K": 8.7, "600 K": 13, "900 K": 14}, "doping_at_that_power_factor_per_cm3": {"300 K": 1e+20, "600 K": 2e+20, "900 K": 3e+20}, "seebeck_coefficient_at_that_power_factor_microvolt_per_K": {"300 K": 179, "600 K": 187, "900 K": 191}, "gap_of_these_bands_eV": 2.64}, "structure": {"cell": {"a": 9.13, "b": 18.686, "c": 4.608, "beta": 117.89}, "sites": [["Pb", "4g", 0, 0.2254, 0], ["H", "4i", 0.113, 0, 0.396], ["H", "8j", 0.0911, 0.3847, 0.7246], ["C", "4i", 0.1986, 0, 0.6556], ["C", "4i", 0.4344, 0, 0.3263], ["C", "8j", 0.1305, 0.4361, 0.8449], ["C", "8j", 0.1889, 0.1323, 0.6407], ["C", "8j", 0.2466, 0.4358, 0.1757], ["O", "8j", 0.1202, 0.1274, 0.3308], ["O", "8j", 0.2047, 0.1908, 0.7917]], "relaxed_in": "r²SCAN+rVV10", "starting_structure": "a measured one from the Crystallography Open Database"}, "ground_state": {"method": "r²SCAN+rVV10", "program": "dft", "energy_above_hull_meV_per_atom": 172, "magnetic_order": "none"}, "notes_on_the_results": {"notes": ["The bands have a gap of 2.64 eV, against a gap of 2.65 eV without spin–orbit coupling.", "Within 0.3 eV of their top, the valence bands have maxima at the zone-boundary point k = (0.5, 0.5, −0.5) (one valley). Here k is in the reciprocal axes of the conventional cell. Valleys with a barrier of under 15 meV between them count as one. Where two bands cross, the interpolation can make the crossing look like a valley.", "The sums count the calculated bands' states within 1.2 eV of the band edges, with BoltzTraP2's limit on the Fermi function's argument (fd._FD_XMAX) set to 60. For the second set, our script finds the mean squared velocity at each energy in bins of 0.005 meV, on up to eight randomly shifted k-meshes.", "BoltzTraP2 interpolated the bands from 460 k-points that symmetry leaves distinct, and misses further points near the edges by about 1 meV. The crystal's lattice planes lie up to 9.3 Å apart, so each k-point near a band edge was put on a line of 12 across the zone, at right angles to those planes. As a check, the sums were repeated with lines of half as many, and with a Fourier series that is smoother from one line to the next, each time with other random shifts. That changes the given tables of Seebeck coefficients and conductivities by 1% or less, with a coefficient's size taken as at least 86 μV/K and at most 500.", "The values without an axis are for grains of all orientations side by side. In so low a symmetry the axes are the conductivity's principal ones, which are found anew at each doping and temperature. It can conduct under 5% as well along the third as it does at best, so the coefficient there is of little use."]}, "run_times": {"this_property": ["r²SCAN single point (32 atoms, 36 k-points): 16 s on 4 vCPUs (AMD EPYC).", "r²SCAN single point (32 atoms, 120 k-points): 10 s on 16 vCPUs (AMD EPYC).", "r²SCAN single point with band energies, 3 runs (32 atoms, 36 k-points): from 9 s (bands at 33 k-points) to 14 s (bands at 99 k-points) on 16 vCPUs (AMD EPYC), summing to 32 s.", "r²SCAN+SOC single point with band energies, 3 runs (32 atoms, 36 k-points): from 29 s (bands at 42 k-points) to 68 s (bands at 134 k-points) on 16 vCPUs (AMD EPYC), summing to 2.5 min.", "r²SCAN+SOC single point with band energies (32 atoms, 36 k-points, bands at 213 k-points): 5.0 min on 16 vCPUs (Intel Xeon).", "BoltzTraP2, band interpolation and Boltzmann transport, 3 runs (32 atoms, 10 bands): from 9 s (312 irreducible k-points) to 13 s (460 irreducible k-points) on 4 vCPUs (AMD EPYC), summing to 33 s.", "BoltzTraP2, band interpolation and search for valleys (32 atoms, 10 bands, 253 irreducible k-points): 2 s on 4 vCPUs (Intel Xeon).", "Together these used 2.2 vCPU-hours."]}}